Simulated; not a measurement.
{"material": "Bi(0001) on NaF(001) (rock salt structure)", "family": "metal films on oxides and halides", "design": {"metal": "Bi(0001)", "substrate": "NaF(001)"}, "interface": "Bi(0001) on NaF(001) (rock salt structure)", "metal_structure": "α-arsenic", "model": "A clean film on a clean face, at 0 K. It is strained to a common cell with at least six of its atoms to a layer, and never to a smaller one or a multiple of that, even where the two lattices match, so it usually meets the face at many different sites. The work of adhesion is the work to part them, or twice the metal's surface energy if that is less. The contact angle follows from it by the Young–Dupré equation.", "method": "r²SCAN+rVV10 with PAW, in the DFT code. The learned potential PET-MAD searched for the face's reconstruction and the film's placing, and DFT relaxed the lowest that it found, with the ceramic's lower half held and the film's outer layers rigid. There is no dipole correction. Each material's crystal, the ceramic's surface energy and the metal's were calculated once beforehand, and aren't among this design's timed runs. The crystals are from the DFT code, and a surface energy whose method isn't given above is from the DFT code.", "check_against_measurements": {"summary": "The work of adhesion was compared with published wetting, mostly read at second hand (Harding 1970, Ogino 1973, Li 1992, Gladkikh 2015, and others). Nearly all is of liquid drops, whose works were divided by 0.78, the median ratio of the liquids' measured tensions to the calculated surface energies. On 46 pairs, changes were 0.73 J/m² off, against 0.84 for predicting none, but changes of substrate alone were no better than predicting none, and Fe, Co and Ni on silica came out about 1 J/m² too low. So the least change is supported only for a change of metal. A single contact angle, fitted to all pairs, does better, at 0.60. Pairs that reacted in the laboratory were left out, though some are allowed here, such as Ti on MgO. The angle was not scored, and the height and the barrier are unchecked. Three pairs that were found later, on Y₂O₃ and BaTiO₃, were missed by 0.4 to 0.6 J/m², and leave those figures nearly as they are. Only 16 of the listed crystals were compared, so the rest are unchecked, as are films of Sb, Bi and compounds.", "properties": {"work of adhesion": {"bar": "missed, with an error in a change of 0.73 J/m² where at most 0.45 was allowed, and 73% of signs right where 80% were needed", "least_change_taken_as_resolved": "0.8 J/m²"}}, "failed": {"a work of adhesion's change between two substrates": "an error in a change of 0.68 J/m², against a bar of 0.45 and 0.60 for predicting no change"}}, "warnings": ["There is no spin–orbit coupling, which weakens the bonds of metallic bismuth, and lowers the conduction edge of a compound of lead or bismuth."], "work_of_adhesion_J_per_m2": 0.19, "work_to_part_J_per_m2": 0.19, "work_to_part_before_sides_relax_J_per_m2": 0.19, "work_to_part_by_PET_MAD_J_per_m2": 0.1, "given_back_as_sides_relax_J_per_m2": {"film": 0.0, "ceramic": 0.0}, "contact_angle_degrees": 112, "metal_surface_energy_J_per_m2": 0.31, "ceramic_surface_energy_mean_of_both_faces_J_per_m2": 0.44, "first_layer_above_highest_ceramic_atom_angstrom": 3.25, "first_layer_to_nearest_ceramic_atom": {"Bi–F": {"least_angstrom": 3.3, "mean_angstrom": 3.52, "film_atoms": 7, "film_atoms_near_the_least": 7, "near_means_within_angstrom": 0.35}, "Bi–Na": {"least_angstrom": 3.41, "mean_angstrom": 3.55, "film_atoms": 7, "film_atoms_near_the_least": 7, "near_means_within_angstrom": 0.35}}, "in_the_top_angstrom_of_a_cell_of_the_bare_face": "1 F and 1 Na", "area_angstrom2": 125.3, "film_principal_strains": [0.0488, -0.0353], "angle_as_laid_between_film_shortest_in_plane_bond_and_face_shortest_repeat_degrees": 11.3, "k_mesh": [6, 1, 1], "electron_barrier_with_HSE06_edges_eV": 4.22, "ceramic_HSE06_gap_on_its_mesh_eV": 8.72, "barrier_range_over_the_middle_atoms_eV": 0.05, "barrier_definition": "The bulk's HSE06 conduction edge, lined up on the electrostatic potential at the slab's middle atoms, less the slab's r²SCAN+rVV10 Fermi level. The range is the span of those atoms' line-ups. That span is between single sites of a thin, relaxed slab, and isn't the mean's error. In 173 test designs the innermost atoms alone moved the mean by at most about 0.25 eV.", "crystals": ["Bi is indexed in R-3m, with a = 4.521 Å, c = 12.034 Å, as DFT relaxed it. It started from the Crystallography Open Database's entry 9009658, which PET-MAD relaxed first."], "structure_relaxed_by_PET_MAD": {"cell_angstrom": [[3.232, 3.232, 0.0], [-19.392, 19.392, 0.0], [0.0, 0.0, 31.526]], "elements": ["F", "F", "F", "F", "F", "F", "F", "F", "F", "F", "F", "F", "Na", "Na", "Na", "Na", "Na", "Na", "Na", "Na", "Na", "Na", "Na", "Na", "F", "F", "F", "F", "F", "F", "F", "F", "F", "F", "F", "F", "Na", "Na", "Na", "Na", "Na", "Na", "Na", "Na", "Na", "Na", "Na", "Na", "F", "F", "F", "F", "F", "F", "F", "F", "F", "F", "F", "F", "Na", "Na", "Na", "Na", "Na", "Na", "Na", "Na", "Na", "Na", "Na", "Na", "F", "F", "F", "F", "F", "F", "F", "F", "F", "F", "F", "F", "Na", "Na", "Na", "Na", "Na", "Na", "Na", "Na", "Na", "Na", "Na", "Na", "Bi", "Bi", "Bi", "Bi", "Bi", "Bi", "Bi", "Bi", "Bi", "Bi", "Bi", "Bi", "Bi", "Bi", "Bi", "Bi", "Bi", "Bi", "Bi", "Bi", "Bi", "Bi", "Bi", "Bi", "Bi", "Bi", "Bi", "Bi", "Bi", "Bi", "Bi", "Bi", "Bi", "Bi", "Bi", "Bi", "Bi", "Bi", "Bi", "Bi", "Bi", "Bi"], "positions_angstrom": [[-14.542, 17.772, 5.5], [-14.542, 21.004, 5.5], [-11.31, 14.54, 5.5], [-11.31, 17.772, 5.5], [-8.078, 11.308, 5.5], [-8.078, 14.54, 5.5], [-4.846, 8.077, 5.5], [-4.846, 11.308, 5.5], [-1.614, 4.845, 5.5], [-1.614, 8.077, 5.5], [-17.774, 21.004, 5.5], [1.618, 4.845, 5.5], [-12.927, 19.388, 5.533], [-16.159, 19.388, 5.533], [-9.695, 16.156, 5.533], [-12.927, 16.156, 5.533], [-6.463, 12.924, 5.533], [-9.695, 12.924, 5.533], [-3.231, 9.692, 5.533], [-6.463, 9.692, 5.533], [0.001, 6.46, 5.533], [-3.231, 6.46, 5.533], [-16.159, 22.62, 5.533], [0.001, 3.228, 5.533], [-16.16, 16.16, 7.819], [-16.16, 19.392, 7.819], [-12.928, 12.928, 7.819], [-12.928, 16.16, 7.819], [-9.696, 9.696, 7.819], [-9.696, 12.928, 7.819], [-6.464, 6.464, 7.819], [-6.464, 9.696, 7.819], [-3.232, 3.232, 7.819], [-3.232, 6.464, 7.819], [0.0, 0.0, 7.819], [0.0, 3.232, 7.819], [-14.544, 17.776, 7.819], [-17.776, 17.776, 7.819], [-11.312, 14.544, 7.819], [-14.544, 14.544, 7.819], [-8.08, 11.312, 7.819], [-11.312, 11.312, 7.819], [-4.848, 8.08, 7.819], [-8.08, 8.08, 7.819], [-1.616, 4.848, 7.819], [-4.848, 4.848, 7.819], [1.616, 1.616, 7.819], [-1.616, 1.616, 7.819], [-14.542, 17.78, 10.126], [-17.774, 17.779, 10.136], [-11.306, 14.551, 10.128], [-14.538, 14.548, 10.126], [-8.073, 11.319, 10.132], [-11.305, 11.321, 10.133], [-4.843, 8.084, 10.131], [-8.074, 8.087, 10.132], [-1.611, 4.854, 10.129], [-4.843, 4.853, 10.126], [1.62, 1.619, 10.139], [-1.61, 1.618, 10.129], [-16.158, 16.163, 10.123], [-16.16, 19.395, 10.131], [-12.921, 12.932, 10.125], [-12.924, 16.164, 10.117], [-9.691, 9.703, 10.128], [-9.689, 12.934, 10.13], [-6.461, 6.469, 10.125], [-6.459, 9.702, 10.127], [-3.226, 3.236, 10.122], [-3.228, 6.468, 10.124], [0.003, 0.002, 10.133], [0.004, 3.236, 10.128], [-16.15, 16.16, 12.43], [-16.152, 19.394, 12.447], [-12.92, 12.941, 12.442], [-12.92, 16.169, 12.428], [-9.686, 9.711, 12.438], [-9.685, 12.946, 12.441], [-6.455, 6.469, 12.435], [-6.452, 9.706, 12.441], [-3.222, 3.24, 12.43], [-3.219, 6.471, 12.437], [0.003, 0.006, 12.451], [0.001, 3.243, 12.441], [-14.539, 17.78, 12.408], [-17.77, 17.778, 12.432], [-11.304, 14.557, 12.412], [-14.535, 14.552, 12.407], [-8.073, 11.327, 12.424], [-11.303, 11.329, 12.431], [-4.838, 8.086, 12.423], [-8.066, 8.089, 12.421], [-1.609, 4.858, 12.415], [-4.839, 4.856, 12.408], [1.62, 1.621, 12.437], [-1.612, 1.623, 12.416], [-28.686, 38.949, 16.191], [-27.298, 34.77, 16.183], [-22.678, 33.869, 16.222], [-21.296, 29.724, 16.202], [-16.688, 28.785, 16.194], [-15.277, 24.625, 16.174], [-33.306, 39.874, 16.203], [-31.273, 38.221, 17.784], [-26.653, 37.285, 17.763], [-25.273, 33.147, 17.804], [-20.641, 32.224, 17.798], [-19.272, 28.058, 17.785], [-14.636, 27.136, 17.76], [-32.656, 42.376, 17.792], [-30.413, 40.84, 20.402], [-29.028, 36.685, 20.402], [-24.41, 35.762, 20.402], [-23.025, 31.606, 20.402], [-18.408, 30.683, 20.402], [-17.023, 26.528, 20.402], [-15.638, 22.372, 20.402], [-28.412, 39.148, 22.015], [-27.027, 34.992, 22.015], [-22.41, 34.069, 22.015], [-21.025, 29.913, 22.015], [-16.408, 28.99, 22.015], [-15.022, 24.835, 22.015], [-33.029, 40.071, 22.015], [-31.028, 38.378, 24.413], [-26.411, 37.455, 24.413], [-25.026, 33.299, 24.413], [-20.409, 32.376, 24.413], [-19.024, 28.22, 24.413], [-14.407, 27.297, 24.413], [-32.413, 42.533, 24.413], [-30.413, 40.84, 26.026], [-29.028, 36.685, 26.026], [-24.41, 35.762, 26.026], [-23.025, 31.606, 26.026], [-18.408, 30.683, 26.026], [-17.023, 26.528, 26.026], [-15.638, 22.372, 26.026]]}, "structure_relaxed_by_DFT": {"cell_angstrom": [[3.232, 3.232, 0.0], [-19.392, 19.392, 0.0], [0.0, 0.0, 31.526]], "elements": ["F", "F", "F", "F", "F", "F", "F", "F", "F", "F", "F", "F", "Na", "Na", "Na", "Na", "Na", "Na", "Na", "Na", "Na", "Na", "Na", "Na", "F", "F", "F", "F", "F", "F", "F", "F", "F", "F", "F", "F", "Na", "Na", "Na", "Na", "Na", "Na", "Na", "Na", "Na", "Na", "Na", "Na", "F", "F", "F", "F", "F", "F", "F", "F", "F", "F", "F", "F", "Na", "Na", "Na", "Na", "Na", "Na", "Na", "Na", "Na", "Na", "Na", "Na", "F", "F", "F", "F", "F", "F", "F", "F", "F", "F", "F", "F", "Na", "Na", "Na", "Na", "Na", "Na", "Na", "Na", "Na", "Na", "Na", "Na", "Bi", "Bi", "Bi", "Bi", "Bi", "Bi", "Bi", "Bi", "Bi", "Bi", "Bi", "Bi", "Bi", "Bi", "Bi", "Bi", "Bi", "Bi", "Bi", "Bi", "Bi", "Bi", "Bi", "Bi", "Bi", "Bi", "Bi", "Bi", "Bi", "Bi", "Bi", "Bi", "Bi", "Bi", "Bi", "Bi", "Bi", "Bi", "Bi", "Bi", "Bi", "Bi"], "positions_angstrom": [[-14.542, 17.772, 5.5], [-14.542, 21.004, 5.5], [-11.31, 14.54, 5.5], [-11.31, 17.772, 5.5], [-8.078, 11.308, 5.5], [-8.078, 14.54, 5.5], [-4.846, 8.077, 5.5], [-4.846, 11.308, 5.5], [-1.614, 4.845, 5.5], [-1.614, 8.077, 5.5], [-17.774, 21.004, 5.5], [1.618, 4.845, 5.5], [-12.927, 19.388, 5.533], [-16.159, 19.388, 5.533], [-9.695, 16.156, 5.533], [-12.927, 16.156, 5.533], [-6.463, 12.924, 5.533], [-9.695, 12.924, 5.533], [-3.231, 9.692, 5.533], [-6.463, 9.692, 5.533], [0.001, 6.46, 5.533], [-3.231, 6.46, 5.533], [-16.159, 22.62, 5.533], [0.001, 3.228, 5.533], [-16.16, 16.16, 7.819], [-16.16, 19.392, 7.819], [-12.928, 12.928, 7.819], [-12.928, 16.16, 7.819], [-9.696, 9.696, 7.819], [-9.696, 12.928, 7.819], [-6.464, 6.464, 7.819], [-6.464, 9.696, 7.819], [-3.232, 3.232, 7.819], [-3.232, 6.464, 7.819], [0.0, 0.0, 7.819], [0.0, 3.232, 7.819], [-14.544, 17.776, 7.819], [-17.776, 17.776, 7.819], [-11.312, 14.544, 7.819], [-14.544, 14.544, 7.819], [-8.08, 11.312, 7.819], [-11.312, 11.312, 7.819], [-4.848, 8.08, 7.819], [-8.08, 8.08, 7.819], [-1.616, 4.848, 7.819], [-4.848, 4.848, 7.819], [1.616, 1.616, 7.819], [-1.616, 1.616, 7.819], [-14.544, 17.775, 10.108], [-17.775, 17.776, 10.099], [-11.312, 14.542, 10.112], [-14.544, 14.542, 10.105], [-8.081, 11.312, 10.108], [-11.314, 11.312, 10.1], [-4.844, 8.082, 10.102], [-8.078, 8.08, 10.107], [-1.613, 4.851, 10.106], [-4.844, 4.851, 10.111], [1.617, 1.618, 10.099], [-1.614, 1.618, 10.113], [-16.159, 16.158, 10.109], [-16.157, 19.39, 10.102], [-12.93, 12.928, 10.111], [-12.929, 16.159, 10.104], [-9.695, 9.694, 10.108], [-9.697, 12.926, 10.104], [-6.461, 6.467, 10.104], [-6.464, 9.698, 10.108], [-3.228, 3.234, 10.104], [-3.228, 6.466, 10.11], [-0.0, 0.003, 10.103], [0.001, 3.235, 10.112], [-16.157, 16.154, 12.402], [-16.157, 19.391, 12.387], [-12.934, 12.93, 12.41], [-12.935, 16.157, 12.385], [-9.697, 9.696, 12.399], [-9.696, 12.926, 12.393], [-6.461, 6.469, 12.392], [-6.463, 9.695, 12.4], [-3.222, 3.238, 12.389], [-3.222, 6.468, 12.408], [0.002, 0.002, 12.393], [-0.001, 3.24, 12.409], [-14.551, 17.781, 12.394], [-17.781, 17.782, 12.365], [-11.309, 14.537, 12.396], [-14.545, 14.544, 12.382], [-8.087, 11.311, 12.39], [-11.316, 11.304, 12.363], [-4.841, 8.092, 12.368], [-8.074, 8.081, 12.388], [-1.614, 4.852, 12.38], [-4.846, 4.859, 12.394], [1.628, 1.611, 12.362], [-1.606, 1.612, 12.405], [-28.624, 38.974, 15.647], [-27.237, 34.827, 15.668], [-22.627, 33.899, 15.656], [-21.262, 29.719, 15.667], [-16.645, 28.816, 15.646], [-15.24, 24.652, 15.669], [-33.256, 39.9, 15.689], [-31.208, 38.246, 17.262], [-26.591, 37.333, 17.265], [-25.209, 33.167, 17.265], [-20.615, 32.232, 17.264], [-19.223, 28.08, 17.266], [-14.606, 27.168, 17.252], [-32.608, 42.403, 17.292], [-30.436, 40.829, 19.728], [-29.051, 36.673, 19.728], [-24.434, 35.75, 19.728], [-23.049, 31.594, 19.728], [-18.432, 30.671, 19.728], [-17.047, 26.516, 19.728], [-15.662, 22.36, 19.728], [-28.436, 39.136, 21.341], [-27.05, 34.98, 21.341], [-22.433, 34.057, 21.341], [-21.048, 29.902, 21.341], [-16.431, 28.978, 21.341], [-15.046, 24.823, 21.341], [-33.052, 40.059, 21.341], [-31.052, 38.366, 23.739], [-26.435, 37.443, 23.739], [-25.05, 33.287, 23.739], [-20.433, 32.364, 23.739], [-19.048, 28.209, 23.739], [-14.43, 27.285, 23.739], [-32.437, 42.522, 23.739], [-30.436, 40.829, 25.352], [-29.051, 36.673, 25.352], [-24.434, 35.75, 25.352], [-23.049, 31.594, 25.352], [-18.432, 30.671, 25.352], [-17.047, 26.516, 25.352], [-15.662, 22.36, 25.352]]}, "run_times": ["search of a film's placings with PET-MAD (138 atoms): 83 s on 16 vCPUs (AMD EPYC).", "r²SCAN+rVV10 relaxation of a slab, 5 runs (42 to 138 atoms): 49 to 621 s each on 16 vCPUs (AMD EPYC, Intel Xeon).", "r²SCAN+rVV10 relaxation of a joined cell (138 atoms): 391 s on 16 vCPUs (AMD EPYC).", "r²SCAN+rVV10 relaxation of a bare slab, 2 runs (96 atoms): 101 to 107 s each on 16 vCPUs (AMD EPYC).", "r²SCAN+rVV10 relaxation of a bare film in the DFT code, 2 runs (42 atoms): 56 to 146 s each on 16 vCPUs (AMD EPYC, Intel Xeon).", "r²SCAN+rVV10 single point of a crystal (2 atoms): 7 s on 16 vCPUs (Intel Xeon).", "HSE06 single point of a crystal (2 atoms): 13 s on 16 vCPUs (Intel Xeon).", "r²SCAN+rVV10 single point of a joined cell (138 atoms): 88 s on 16 vCPUs (AMD EPYC)."]}